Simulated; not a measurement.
{"formula": "BaAlH4I", "space_group": "C2/m", "property": "band gap", "method": {"name": "HSE06, without phonons or spin–orbit coupling, but for the values that name the coupling", "program": "dft"}, "notes": ["HSE06's band edges were sought on its k-mesh, at points where the ground state's bands lie at or near their edges, and where its own levels pointed to a narrower gap. So a place that symmetry doesn't fix is usually taken from those bands, and is only rough.", "The change that spin–orbit coupling makes to the gap is from HSE06 made self-consistent with it.", "Coordinates of k are in the reciprocal axes of the conventional cell."], "values": {"band_gap_eV": 4.04, "gap_type": "indirect", "valence_top_at": "zone-boundary point k = (0, 0, 0.5)", "conduction_bottom_at": "Γ", "least_direct_gap_eV": 4.21, "least_direct_gap_at": "near k = (0.35, 0, 0.03)", "band_gap_with_spin_orbit_eV": 3.93, "least_direct_gap_with_spin_orbit_eV": 4.08}, "structure": {"cell": {"a": 12.991, "b": 6.585, "c": 6.629, "beta": 90.96}, "sites": [["Ba", "4i", 0.23, 0, 0.2768], ["Al", "4i", 0.0849, 0, 0.7239], ["H", "4i", 0.0371, 0, 0.3184], ["H", "4i", 0.1124, 0, 0.9606], ["H", "8j", 0.14, 0.1931, 0.6119], ["I", "4i", 0.3661, 0, 0.8143]], "relaxed_in": "r²SCAN", "starting_structure": "a calculated one from the Alexandria database"}, "ground_state": {"method": "r²SCAN", "program": "dft", "energy_above_hull_meV_per_atom": 28, "band_gap_eV": 3.5, "band_gap_with_spin_orbit_eV": 3.41, "magnetic_order": "none"}, "notes_on_the_results": {"on_the_method": {"known_error": "In our tests on ten ionic halides to which it gave 4 to 6 eV, HSE06 was 1.1 to 2.6 eV narrower than the measured band gap."}}, "run_times": {"this_property": ["HSE06 single point with band energies, 2 runs (14 atoms): 5 s (18 k-points, bands at 1 k-point) and 29 s (3×3×3 k-mesh, bands at 7 k-points) on 16 vCPUs.", "HSE06+SOC single point with band energies (14 atoms, 18 k-points, bands at 1 k-point): 41 s on 16 vCPUs (Intel Xeon).", "Together these used 20 vCPU-minutes."]}}